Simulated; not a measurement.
{"formula": "LaY2ScS6", "space_group": "R3", "property": "band gap", "method": {"name": "HSE06, without phonons or spin–orbit coupling, but for the values that name the coupling", "program": "dft", "known_error": "In our tests on 150 semiconductors to which it gave 1 to 4 eV, HSE06 missed the measured gap by 0.3 eV on average, and was up to about 1 eV too narrow in ionic ones."}, "notes": ["HSE06's band edges were sought on its k-mesh, at points where the ground state's bands lie at or near their edges, and where its own levels pointed to a narrower gap. So a place that symmetry doesn't fix is usually taken from those bands, and is only rough.", "Coordinates of k are in the reciprocal axes of the conventional cell."], "structure": {"cell": {"a": 6.886, "c": 18.287}, "sites": [["La", "3a", 0, 0, 0], ["Y", "3a", 0, 0, 0.2064], ["Y", "3a", 0, 0, 0.7155], ["Sc", "3a", 0, 0, 0.5141], ["S", "9b", 0.0107, 0.362, 0.7784], ["S", "9b", 0.0606, 0.6923, 0.2758]], "relaxed_in": "r²SCAN+rVV10", "starting_structure": "a calculated one from the Alexandria database"}, "values": {"band_gap_eV": 3.28, "gap_type": "indirect", "valence_top_at": "Γ", "conduction_bottom_at": "near k = (0.59, −0.24, 0.2)", "least_direct_gap_eV": 3.46, "least_direct_gap_at": "near k = (0.5, −0.11, 0.28)", "band_gap_with_spin_orbit_eV": 3.27}, "ground_state": {"method": "r²SCAN+rVV10", "program": "dft", "energy_above_hull_meV_per_atom": 95, "band_gap_eV": 2.63, "magnetic_order": "none"}, "notes_on_the_results": {"notes": ["The gap with spin–orbit coupling is HSE06's, less the 0.01 eV that the coupling takes from the gap in r²SCAN on this structure."]}, "run_times": {"this_property": ["HSE06 single point with band energies (10 atoms, 50 k-points, bands at 4 k-points): 26 s on 16 vCPUs (AMD EPYC).", "r²SCAN single point, 2 runs (10 atoms): 9 s (50 k-points) and 15 s (196 k-points) on 4 vCPUs (AMD EPYC).", "r²SCAN single point with band energies, 3 runs (10 atoms, 50 k-points): from 11 s (bands at 15 k-points) to 16 s (bands at 41 k-points) on 4 vCPUs (AMD EPYC), summing to 39 s.", "r²SCAN+SOC single point with band energies (10 atoms, 50 k-points, with a search for the band edges over many further k-points): 19 s on 16 vCPUs (AMD EPYC).", "Together these used 16 vCPU-minutes.", "Of these, the runs added for a study of the band edges with spin–orbit coupling (methods run: r²SCAN, r²SCAN+SOC) used 9.3 vCPU-minutes.", "A calculation may also rest on runs that weren't added for it."]}}